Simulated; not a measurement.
{"formula": "Pd2HfSn", "space_group": "Fm-3m", "property": "Raman spectrum", "method": {"name": "harmonic modes at Γ, from force constants by perturbation theory in r²SCAN", "program": "The DFT code, with our own scripts for the modes and their symmetries", "known_error": "In our tests on 8 metals, half of 23 measured Raman lines were met within 2.1%, but three were 13 to 15% off."}, "notes": ["The lines' areas aren't calculated.", "The k-points can move a metal's low modes far: in our tests a denser mesh raised one by half in one metal, and made a large imaginary one real in another.", "The values leave out spin–orbit coupling."], "caution": "Some of these results are doubtful; see the notes after them.", "structure": {"cell": {"a": 6.56}, "sites": [["Pd", "8c", 0.25, 0.25, 0.25], ["Hf", "4a", 0, 0, 0], ["Sn", "4b", 0.5, 0.5, 0.5]], "relaxed_in": "r²SCAN", "starting_structure": "a calculated one from the Materials Cloud three-dimensional crystals database, as copied in the data set Massive Atomic Diversity"}, "values": {"lines_allowed_by_symmetry": 1, "strongest_line_cm-1": 91, "strongest_line_percent_of_area": null, "strongest_line_efficiency_1e-9_per_cm_per_sr": null, "total_efficiency_1e-9_per_cm_per_sr": null, "lines": [{"frequency_cm-1": 91, "symmetry": "T2g", "kinetic_energy_and_motion": "Pd 100%"}], "optical_modes_by_where_symmetry_allows_them": {"Raman": "T2g", "infrared": "2T1u"}}, "ground_state": {"method": "r²SCAN", "program": "dft", "energy_above_hull_meV_per_atom": 59, "magnetic_order": "none"}, "notes_on_the_results": {"notes": ["In r²SCAN the crystal has no gap, so any laser would be in resonance.", "Its harmonic spectrum, by frozen waves, has a mode of 24i cm⁻¹ at X, so the crystal may distort at 0 K, and all of this is for the undistorted structure."]}, "run_times": {"this_property": ["r²SCAN DFPT Γ-point phonons with their ground state (4 atoms, 14×14×14 k-mesh): 3.0 min on 16 vCPUs (AMD EPYC)."]}}